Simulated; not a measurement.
{"material": "La on Cd₂SeTe(001)", "family": "semiconductors under one contact", "design": {"semiconductor": "Cd2SeTe", "face": "(001)", "contact": "La"}, "name": "La on Cd₂SeTe(001)", "semiconductor": "Cd2SeTe", "semiconductor_face": "(001)", "contact": "La", "contact_structure": "fcc", "contact_space_group": "Fm-3m", "spin": "none, so any magnetic order is left out", "terminating_element": null, "segregated_element": null, "method": "Periodic cells of alternating semiconductor and contact, each with two interfaces and its own orientation of the contact, which takes the strain. The learned potential PET-MAD chose each cell's endings and arrangement. Our DFT code then relaxed all but the semiconductor's middle in r²SCAN (PAW, 480 eV). A barrier joins r²SCAN's Fermi level to the bulk's HSE06 band edges through the electrostatic potential in that middle, with spin–orbit coupling in the valence edge. It and the interface energy are means of the cell's two interfaces. The interface energy is against the bulk semiconductor and the strained contact, whose strain energy is the learned potential's, at the chemical potentials given, which are in the middle of any range that is left free, and against the pure element for any added atoms. That with no reservoir has each cell at the potentials that favour it least, of those that the two crystals allow with the difference between the two mixed elements held as given. A relaxation has settled once its forces are under 0.12 eV/Å and the next step promises under 0.03 eV, or once they are under 0.35 eV/Å and two steps have gained under 0.03 eV.", "check_against_measurements": {"summary": "The calculated electron barriers were compared with 84 published values, for cleanly laid metals and a few silicides on 16 semiconductors, and their difference between two semiconductors under one contact was 0.42 eV off (root mean square), or 0.38 eV without two partly finished cases. Diamond, SiC, GaN and ZnO were then set aside, as their barriers had been 0.6 to 1.2 eV off in separate checks of changing the contact, and on the other eleven it was 0.30 eV off, against 0.58 eV for predicting none, with barriers that were 0.16 eV too low on average, and nearly 0.4 eV on ZnS, ZnTe and CdTe. The difference between two contacts on one III–V crystal was worse than predicting none, and so was that between two nitrides or other such compounds on Si or Ge. On Ge, counting a later comparison, six of the seven contacts that were calculated under 0.35 eV measure 0.49 to 0.60. The ordered alloys, InAs, GaSb, AlSb, AlP, BP, BAs, BeTe, CdSe, the polar faces of CdS, compound contacts on any of these but Si and Ge, hole barriers, interface energies and the effect of changing the face are unchecked.", "properties": {"electron barrier": {"bar": "missed, with an error in a change of 0.42 eV, against a bar of 0.40 and 1.50 for predicting no change, once two partly finished cases are counted", "least_change_taken_as_resolved": "0.45 eV"}}, "failed": {"a barrier's change between two contacts on one III–V crystal": "an error in a change of 0.22 eV, against a bar of 0.40 and 0.17 for predicting no change", "a barrier's change between two nitrides or other such compounds on Si or Ge": "an error in a change of 0.36 eV, against a bar of 0.40 and 0.26 for predicting no change"}}, "notes": ["every interface is clean and at 0 K; the search lets the outer 3 to 4 Å of each crystal mix, which for a reactive metal can take up most or all of the contact, as that may be only 11 Å thick", "the search is short and can miss the lowest arrangement, and the barriers have no image lowering or band bending", "the k-mesh is shifted to leave out the zone's centre, so states at a band's very edge aren't sampled; a negative barrier means that the Fermi level lies in the band, and its size is rough", "VASP supplied the band edges' small steps from the k-mesh to the true extrema, and the spin–orbit shift", "the two mixed elements' chemical potentials differ as the energies of formation of CdSe and CdTe do, or as nearly as the contact allows", "Cd₂SeTe is an ordered crystal, which stands for the alloy with equal parts", "a parent compound's calculated gap is 0.2 to 0.4 eV too narrow, so this crystal's is probably narrower than the real alloy's"], "caution": "Some of these results are doubtful; see the notes after them.", "electron_barrier_eV": -0.04, "hole_barrier_eV": 1.14, "hse06_band_gap_eV": 1.1, "interface_energy_J_per_m2": -3.68, "interface_energy_with_no_reservoir_J_per_m2": -3.24, "values_are": "means over the cells", "cells_without_a_result": 0, "barrier_standard_error_eV": 0.54, "barrier_standard_error_is": "from the difference between a cell's two interfaces", "chemical_potentials_against_the_elements_eV": {"Cd": -0.55, "Se": -0.95, "Te": -0.55, "La": 0.0}, "cells": [{"contact_face": "(111)", "contact_strains_percent": [2.2, -1.7], "area_angstrom2": 60.8, "formula": "Cd26La24Se17Te15", "electron_barrier_eV": -0.04, "hole_barrier_eV": 1.14, "interface_energy_J_per_m2": -3.68, "rough_electron_barriers_at_the_semiconductors_upper_and_lower_faces_from_the_field_in_its_middle_eV": [-0.58, 0.49], "k_mesh": [4, 4, 1], "largest_force_eV_per_angstrom": 0.113, "relaxation_settled": true, "thickest_mixed_layer_angstrom": 7.1, "contact_atoms": 24, "contact_atoms_over_3.6_angstrom_from_the_semiconductors": 3, "structure_from_the_learned_potential": {"lattice_angstrom": [[4.5, 4.501, 0.0], [-9.0, 4.501, 0.0], [-6.011, 0.042, 44.139]], "species": ["Se", "Se", "Se", "La", "La", "La", "Se", "Te", "Te", "La", "La", "Cd", "Cd", "Te", "Cd", "Cd", "Cd", "Se", "Se", "Se", "Cd", "Cd", "Cd", "Te", "Te", "Te", "Cd", "Cd", "Cd", "Se", "Se", "Se", "Cd", "Cd", "Cd", "Te", "Te", "Te", "Cd", "Cd", "Cd", "Se", "Se", "Se", "Cd", "Cd", "Cd", "Te", "Te", "Te", "Cd", "Cd", "Cd", "Se", "La", "Se", "Cd", "Cd", "La", "Te", "Se", "La", "Se", "La", "Cd", "Te", "Te", "La", "La", "La", "La", "La", "La", "La", "La", "La", "La", "La", "La", "La", "La", "La"], "cartesian_positions_angstrom": [[-2.737, 5.938, -17.159], [-6.903, 5.638, -16.928], [1.65, 5.587, -17.007], [-0.466, 7.725, -16.16], [-0.279, 3.125, -16.134], [-4.872, 7.702, -15.859], [4.155, 5.484, -13.834], [-0.559, 5.399, -13.837], [-4.644, 5.264, -13.602], [-2.508, 2.841, -12.659], [-2.684, 7.856, -12.35], [0.246, 1.715, -10.952], [-5.936, 6.312, -10.874], [-0.244, 7.014, -10.477], [-4.366, 4.974, -8.955], [-0.026, 4.163, -9.549], [-4.474, 8.299, -9.359], [-6.815, 4.51, -7.754], [2.245, 4.445, -7.926], [-2.091, 4.51, -7.754], [-2.25, 6.751, -6.324], [-6.75, 6.751, -6.324], [-2.25, 2.25, -6.324], [0.0, 6.751, -4.631], [-4.5, 6.751, -4.631], [0.0, 2.25, -4.631], [-4.5, 4.501, -2.94], [0.0, 0.0, -2.94], [0.0, 4.501, -2.94], [-6.75, 4.501, -1.47], [2.25, 4.501, -1.47], [-2.25, 4.501, -1.47], [-2.25, 6.751, 0.0], [-6.75, 6.751, 0.0], [-2.25, 2.25, 0.0], [0.0, 6.751, 1.693], [-4.5, 6.751, 1.693], [0.0, 2.25, 1.693], [-4.5, 4.501, 3.384], [0.0, 0.0, 3.384], [0.0, 4.501, 3.384], [-6.75, 4.501, 4.854], [2.25, 4.501, 4.854], [-2.25, 4.501, 4.854], [-2.25, 6.751, 6.324], [-6.75, 6.751, 6.324], [-2.25, 2.25, 6.324], [0.012, 6.728, 8.001], [-4.552, 6.681, 8.206], [0.001, 2.446, 8.009], [-3.255, 4.237, 9.541], [-0.205, 0.215, 9.53], [-0.345, 4.628, 9.929], [2.102, 4.323, 11.153], [-5.25, 6.442, 11.538], [-7.421, 4.281, 11.62], [-4.741, 2.912, 11.916], [-2.213, 5.008, 12.057], [0.849, 4.889, 13.802], [-1.178, 2.424, 14.328], [-5.647, 6.895, 14.6], [-7.848, 4.603, 14.552], [-1.217, 7.039, 14.885], [-3.473, 4.755, 14.985], [-3.178, 4.795, 18.52], [1.06, 4.624, 17.128], [-7.97, 4.664, 17.852], [-7.365, 2.823, 20.599], [-5.448, 2.604, 17.792], [-1.235, 2.394, 17.566], [-5.737, 6.931, 17.839], [0.327, 4.853, 20.27], [-4.174, 10.138, 21.088], [-4.969, 5.138, 21.5], [-2.318, 3.245, 21.454], [2.471, 3.619, 22.144], [-0.798, 6.336, 22.787], [2.767, 5.448, 24.717], [-6.81, 5.484, 24.632], [-3.854, 3.482, 25.018], [-0.227, 3.874, 24.828], [-3.682, 7.091, 24.488]]}, "structure_relaxed_in_r2scan": {"lattice_angstrom": [[4.5, 4.501, 0.0], [-9.0, 4.501, 0.0], [-5.992, 0.045, 44.267]], "species": ["Se", "Se", "Se", "La", "La", "La", "Se", "Te", "Te", "La", "La", "Cd", "Cd", "Te", "Cd", "Cd", "Cd", "Se", "Se", "Se", "Cd", "Cd", "Cd", "Te", "Te", "Te", "Cd", "Cd", "Cd", "Se", "Se", "Se", "Cd", "Cd", "Cd", "Te", "Te", "Te", "Cd", "Cd", "Cd", "Se", "Se", "Se", "Cd", "Cd", "Cd", "Te", "Te", "Te", "Cd", "Cd", "Cd", "Se", "La", "Se", "Cd", "Cd", "La", "Te", "Se", "La", "Se", "La", "Cd", "Te", "Te", "La", "La", "La", "La", "La", "La", "La", "La", "La", "La", "La", "La", "La", "La", "La"], "cartesian_positions_angstrom": [[-2.667, 5.974, -17.041], [-6.934, 5.629, -16.859], [1.705, 5.552, -17.07], [-0.357, 7.75, -16.114], [-0.271, 3.173, -16.109], [-4.859, 7.807, -15.845], [4.14, 5.594, -13.863], [-0.468, 5.487, -13.815], [-4.514, 5.318, -13.604], [-2.37, 2.962, -12.494], [-2.572, 7.958, -12.321], [0.475, 1.759, -10.958], [-5.737, 6.39, -10.962], [-0.193, 7.015, -10.42], [-4.439, 4.953, -8.881], [-0.052, 4.145, -9.569], [-4.512, 8.392, -9.372], [-6.86, 4.5, -7.725], [2.219, 4.443, -7.892], [-2.116, 4.507, -7.738], [-2.25, 6.751, -6.324], [-6.75, 6.751, -6.324], [-2.25, 2.25, -6.324], [0.0, 6.751, -4.631], [-4.5, 6.751, -4.631], [0.0, 2.25, -4.631], [-4.5, 4.501, -2.94], [0.0, 0.0, -2.94], [0.0, 4.501, -2.94], [-6.75, 4.501, -1.47], [2.25, 4.501, -1.47], [-2.25, 4.501, -1.47], [-2.25, 6.751, 0.0], [-6.75, 6.751, 0.0], [-2.25, 2.25, 0.0], [0.0, 6.751, 1.693], [-4.5, 6.751, 1.693], [0.0, 2.25, 1.693], [-4.5, 4.501, 3.384], [0.0, 0.0, 3.384], [0.0, 4.501, 3.384], [-6.75, 4.501, 4.854], [2.25, 4.501, 4.854], [-2.25, 4.501, 4.854], [-2.25, 6.751, 6.324], [-6.75, 6.751, 6.324], [-2.25, 2.25, 6.324], [0.004, 6.774, 8.002], [-4.54, 6.762, 8.148], [0.002, 2.504, 8.006], [-3.249, 4.352, 9.462], [-0.104, 0.273, 9.554], [-0.285, 4.689, 9.98], [2.195, 4.339, 11.126], [-5.226, 6.439, 11.517], [-7.339, 4.249, 11.613], [-4.603, 2.883, 11.883], [-2.221, 4.94, 12.004], [0.827, 4.818, 13.73], [-1.179, 2.339, 14.296], [-5.644, 6.803, 14.562], [-7.858, 4.551, 14.601], [-1.291, 6.907, 14.787], [-3.495, 4.615, 14.938], [-3.213, 4.741, 18.573], [1.103, 4.566, 17.009], [-7.974, 4.572, 17.885], [-7.331, 2.728, 20.647], [-5.443, 2.532, 17.661], [-1.195, 2.338, 17.596], [-5.761, 6.849, 17.88], [0.372, 4.772, 20.114], [-4.038, 10.292, 21.094], [-5.111, 5.245, 21.727], [-2.52, 3.187, 21.435], [2.722, 4.043, 22.259], [-0.709, 6.046, 22.698], [2.829, 5.329, 25.074], [-6.739, 5.545, 24.779], [-3.783, 3.403, 25.047], [-0.235, 3.775, 24.942], [-3.452, 7.029, 24.527]]}}], "notes_on_the_results": {"notes": ["in cell 1 the two interfaces together are rich in the semiconductor's anions, as the search could choose among a face's endings and add atoms; a real contact with fewer to draw on could have another barrier", "at electron barriers under 0.14 eV the Fermi level is inside r²SCAN's own conduction band, whose electrons may hold the barrier up", "in its cell the two crystals have mixed, so the interface isn't abrupt: the barrier there is that of the mixed layer found, and not of the contact's own crystal and face, and the interface energy includes the heat of that reaction, as far as this thin cell and short search let it go", "the search could add or remove atoms at the chemical potentials given, as if from a reservoir, and the interface energy includes what that gained; had the two crystals been their only source, with pure elements left over or the alloy's proportions shifted, the same cells would give −3.24 J/m², or less if those elements reacted in turn", "in cell 1 the thin contact has sheared, changed its structure or lost its order, as most atoms in its middle have left its crystal's sites, and the interface energy includes what that gained", "along (001) this ordered alloy is a stack of pure planes, and the search tried only three of each face's four endings, so which parent compound's layer meets the contact, and a surplus of up to a plane, may come from that limit or from only a slight preference"]}, "run_times": ["structure search with the learned potential PET-MAD (82 atoms): 780 s on 16 vCPUs (AMD EPYC).", "r²SCAN relaxation in our DFT code (82 atoms): 203 s on 16 vCPUs (AMD EPYC).", "r²SCAN single point in our DFT code (82 atoms): 779 s on 16 vCPUs (AMD EPYC)."]}